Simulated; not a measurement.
{"formula": "NH6AsO4", "space_group": "I-42d", "property": "relaxed structure and ground state", "method": {"name": "MS2", "program": "VASP 6.6.1", "in_general": "The crystal is relaxed with density functional theory in VASP, a plane-wave PAW code, using MS2, a meta-GGA functional, with spin. DFT starts from a learned potential's guess (PET-MAD or PET-OMat) where that lies near the starting structure, and from the starting structure too where the guess goes far. A few collinear magnetic orders are tried wherever a moment survives, and the relaxation keeps the starting symmetry unless such an order lowers it. All this is at 0 K, for perfectly ordered crystals, without zero-point energy, spin–orbit coupling, a Hubbard U or long-range dispersion forces. VASP gives the energies, forces and stresses, and our own optimiser moves the atoms and the cell, with the stress corrected for the finite cutoff. In our tests, runs on one structure settled in states up to 0.17 eV per atom apart, and volumes were up to 8% too small.", "caveats": ["In the real crystal, the H of each of the shortest hydrogen bonds lies in one of two places at random. Here it lies midway between them."]}, "values": {"volume_Å3_per_atom": 9.45, "density_g_per_cm3": 2.33, "formation_energy_eV_per_atom": -0.891, "band_gap_eV": 4.89, "least_direct_gap_eV": 4.98, "magnetic_order": "none"}, "structure": {"cell": {"a": 7.597, "c": 7.859}, "sites": [["N", "4a", 0, 0, 0], ["H", "8d", 0.3469, 0.25, 0.125], ["H", "16e", 0.0193, 0.6102, 0.3241], ["As", "4b", 0, 0, 0.5], ["O", "16e", 0.0913, 0.66, 0.8711]], "relaxed_in": "MS2", "starting_structure": "a calculated one from the Materials Project", "before_relaxation": {"space_group": "I-42d", "cell": {"a": 7.633, "c": 8.01}, "sites": [["N", "4a", 0, 0, 0], ["H", "8d", 0.3428, 0.25, 0.125], ["H", "16e", 0.0155, 0.6114, 0.323], ["As", "4b", 0, 0, 0.5], ["O", "16e", 0.0913, 0.6644, 0.8693]]}}, "notes_on_the_results": {"notes": ["Relaxed NH₆AsO₄: space group I-42d, 24 atoms in the primitive cell, 9.45 Å³ per atom, 2.33 g/cm³", "Neighbours: N has 4 H at 1.03 Å. H1 has 2 O at 1.21 Å (175° apart). H2 has 1 N at 1.03 Å, and faces 1 O at 1.88 Å (N–H···O 158°). As has 4 O at 1.69 Å [AsO₄ tetrahedron]. O has 1 H at 1.21 Å and 1 As at 1.69 Å.", "Formation energy: −0.891 eV per atom, from N₂ molecules, H₂ molecules, grey As (space group R-3m) and O₂ molecules.", "Magnetism: no moments survive from a start with parallel spins.", "Band gap (MS2): 4.89 eV, indirect, from a point near k = (0.38, 0.38, 0.02) to Γ. The least direct gap is 4.98 eV, at Γ. Here k is in the reciprocal axes of the conventional cell."]}, "run_times": {"this_calculation": ["VASP, MS2 single point (24 atoms, 3×3×3 k-mesh, spin-polarised, light settings): 4.4 min on 4 vCPUs (AMD EPYC).", "The learned potential PET-OMat, finite-difference Hessian to precondition DFT's relaxation, 2 runs (24 atoms): 8 to 15 s each on 4 vCPUs (Intel Xeon).", "VASP, MS2 relaxation, 2 runs (24 atoms): 5.1 min (3×3×3 k-mesh, 4 steps) and 6.9 min (5×5×5 k-mesh, 3 steps) on 16 vCPUs (AMD EPYC).", "VASP, MS2 single point with band energies (24 atoms, 45 k-points, bands at 51 k-points): 9.6 min on 4 vCPUs (Intel Xeon).", "Together these used 4.2 vCPU-hours."]}}